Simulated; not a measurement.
{"series": "Guests making the same hops into vacancies of amorphous Ta₂N, in which only the guest changes", "guest": "Mg", "host": "amorphous Ta₂N", "what": "One Mg atom on a site of Ta, hopping into a vacancy of that site's element beside it. A real glass needn't diffuse by vacancies, which can close up, above all when it's warm.", "method": "Plane-wave PAW DFT in our DFT code, in neutral cells at the host's own lattice, with a Gaussian smearing of 0.1 eV and no vibrational terms. r²SCAN relaxed the atoms to about 0.025 eV/Å, and ran climbing-image elastic bands to 0.06, at the one k-point (¼, ¼, ¼) and without the program's default test that a top has only one unstable direction. Its energies are single points with a search for lower electronic states, on a shifted 2×2×2 mesh, with a smooth cutoff centred on 510 eV, and are extrapolated to no smearing. PBEsol and RPBE have the same structures, scaled to the host's volume in that functional, with no relaxation or search of their own, so a very low barrier can come out negative. They start from r²SCAN's state, or for a foreign guest from V to Ni afresh, with a moment on it.", "search": "The learned potential PET-MAD-S 1.6 tried 24 random vacancies, each with up to three of its nearest like atoms. 23 stayed open at both ends of a hop with a barrier, and each took its easiest such hop. r²SCAN ran 12 of them for the host's own atom, and these are among those that it confirmed. So they aren't a fair sample of all its sites, and probably favour that atom over a guest. A guest starts from that atom's band. The potential also relaxed three bowed paths for it, and r²SCAN ran the lowest that went another way, if that was about as low. Other neighbours' hops, and the vacancy's way back round the guest, weren't tried.", "definitions": "The substitution energy is that of exchanging a host atom for the guest, with both elements as reservoirs. It and the binding count from any lower state to which the host relaxed once its atom was put back (host_settled_by_eV). A vacancy's formation energy is against its own element too. The binding is positive where the guest makes the vacancy cheaper to form. The barrier is the path's top over its start. The activation over the host's own atom is the guest's barrier, less that atom's on the same hop and less the binding. An element's reference is its crystal, relaxed in each functional: hexagonal close-packed Mg; body-centred cubic Ta. A rate is (kT/h) exp(−barrier/kT), with that prefactor assumed, for a guest that is already at the start. It ignores the hop back, and so is no rate of diffusion. Neighbours lie within 0.45 Å of the sum of the two covalent radii. Charges and volumes are Bader's, and are null where the program warned of unstable basins at or beside the guest, and for Be, whose charges proved erratic. Moments are Hirshfeld's, and in a host that is otherwise no magnet a small one on the cell alone may be an artefact. atoms_near lists those within 3.6 Å of the guest, by their x, y and z from it in Å. band is at the one k-point, and gives each image's distance of the guest from its start in Å, and its energy in eV. Of the other bands, an unfinished one was usually stopped as too high, so its top is no saddle, and one to no well ends under 0.05 eV below its top. band's_warnings are the program's own codes. estimated_change_at_a_relaxed_volume_eV comes from the pressures and the bulk modulus, and isn't included in any value.", "lab_check": "This sort of host hasn't been checked. In metallic glasses, changes between guests in the main method's mean activation over the host's own atom missed those in measured activation energies of diffusion by 105% of their size.", "known_errors": "Sites differ, and one guest's barriers in one host scatter by a median 60% of their mean. A missed path leaves a barrier too high. Twice as many bowed paths from another seed moved 48 barriers by a mean of 0.000 eV (0.0% of their mean size). Going from the one k-point to the mesh moved 1309 barriers of voids and vacancies by a mean of 0.05 eV (5% of their mean size), and a 3×3×3 mesh then moved 16 voids' barriers by a mean of 0.02 eV (1% of their mean size). VASP's r²SCAN, on the same structures, differed from 23 barriers by a mean of 0.005 eV (0.5% of their mean size). The test of a top's order left 13 voids' barriers unchanged, 12 of them in metallic glasses. Three more, in trial cells of nitrides, gave no comparison, as the repeat found a lower start. No larger cell was tried.", "the_host": {"cells": "3 periodic cells with no surface, chosen from four or five for a low energy and no strong Bragg peak, though so small a cell can be partly ordered or demixed. Learned potentials quenched them from the melt (NEP89, under 1 GPa, at about 600 K/ps; PET-MAD-S 1.6 at about 3000 K/ps), with springs to keep hot anions from pairing. The learned PET-MAD-S 1.6 annealed each briefly and kept whichever of 460 or more local disturbances, swaps of unlike atoms among them, lowered it, and r²SCAN relaxed it to about zero stress. Such a glass can still settle further, and a deposited film can be more porous, less pure or crystalline.", "atoms_in_a_cell": {"N": 36, "Ta": 72}, "in_r²SCAN_without_spin": {"density_g_cm3": 14.87, "one_cell's_rough_bulk_modulus_GPa": 240, "states_at_the_Fermi_level_per_eV_and_atom": 0.42, "mean_Bader_charges_e": {"N": -1.76}}}, "over_the_hops": {"on_Ta_sites": {"substitution_energy_eV": {"count": 4, "mean": {"r²SCAN": 0.77, "PBEsol": 0.93, "RPBE": 0.77}, "r²SCAN's_range": [0.38, 1.09], "r²SCAN's_standard_error": 0.16, "methods'_agreement_beyond_0.05_eV": {"on_each_member's_sign": {"agree": 4, "disagree": 0}, "on_each_pair's_order": {"agree": 5, "disagree": 0, "too_close_to_tell": 1}}}, "binding_to_the_vacancy_eV": {"count": 3, "mean": {"r²SCAN": 0.44, "PBEsol": 0.44, "RPBE": 0.43}, "r²SCAN's_range": [0.03, 0.94], "r²SCAN's_standard_error": 0.27, "methods'_agreement_beyond_0.05_eV": {"on_each_member's_sign": {"agree": 2, "disagree": 0, "too_close_to_tell": 1}, "on_each_pair's_order": {"agree": 3, "disagree": 0}}}, "barrier_eV": {"count": 2, "mean": {"r²SCAN": 0.49, "PBEsol": 0.42, "RPBE": 0.36}, "r²SCAN's_range": [0.24, 0.74], "r²SCAN's_standard_error": 0.25, "methods'_agreement_beyond_0.05_eV": {"on_each_member's_sign": {"agree": 2, "disagree": 0}, "on_each_pair's_order": {"agree": 1, "disagree": 0}}}, "activation_over_the_host's_own_atom_eV": {"count": 2, "mean": {"r²SCAN": -0.53, "PBEsol": -0.59, "RPBE": -0.63}, "r²SCAN's_range": [-0.6, -0.45], "r²SCAN's_standard_error": 0.08, "methods'_agreement_beyond_0.05_eV": {"on_each_member's_sign": {"agree": 2, "disagree": 0}, "on_each_pair's_order": {"agree": 1, "disagree": 0}}}}}, "hops": [{"hop": 1, "cell": 1, "between_sites_of": "Ta", "no_barrier": "From both sites the guest relaxed to within 1 Å of one place, so it makes no hop between them.", "no_binding": "The guest's places with and without the vacancy are 3.1 Å apart, so the difference between two sites would count as binding.", "doubts": ["At the start, the guest lies over 1 Å from its place in the hop of the host's own atom."], "substitution_energy_eV": {"r²SCAN": 1.09, "PBEsol": 1.24, "RPBE": 1.07}, "barrier_of_the_host's_own_atom_eV": {"r²SCAN": 0.29, "PBEsol": 0.47, "RPBE": 0.35}, "vacancy's_formation_energy_with_no_guest_eV": {"r²SCAN": 2.66, "PBEsol": 2.77, "RPBE": 2.37}, "in_r²SCAN": {"with_no_vacancy": {"distance_from_the_site_Å": 0.2, "neighbours": {"N": {"count": 3, "shortest_Å": 2.05, "mean_Å": 2.13}, "Ta": {"count": 9, "shortest_Å": 2.75, "mean_Å": 3.01}}, "charge_e": 1.63, "volume_Å³": 5.2, "moment_μB": 0.0}, "at_the_start": {"neighbours": {"N": {"count": 2, "shortest_Å": 2.04, "mean_Å": 2.08}, "Ta": {"count": 8, "shortest_Å": 2.65, "mean_Å": 2.98}}, "charge_e": 1.58, "volume_Å³": 5.6, "moment_μB": 0.0, "atoms_near": "N 0.37 -1.47 1.36; N 2.09 0.37 -0.07; Ta -1.55 1.66 -1.36; Ta 2.06 -0.19 1.91; Ta 1.62 1.43 -1.83; Ta -0.53 -0.02 2.83; Ta -2.92 0.05 1.02; Ta -1.27 -2.64 1.03; Ta -0.65 -0.82 -2.93; N -2.57 -1.77 -0.26; Ta -1.43 2.48 1.72"}}}, {"hop": 2, "cell": 1, "between_sites_of": "Ta", "barrier_eV": {"r²SCAN": 0.74, "PBEsol": 0.64, "RPBE": 0.63}, "end_over_start_eV": {"r²SCAN": -0.42, "PBEsol": -0.5, "RPBE": -0.44}, "substitution_energy_eV": {"r²SCAN": 0.96, "PBEsol": 1.2, "RPBE": 0.95}, "binding_to_the_vacancy_eV": {"r²SCAN": 0.03, "PBEsol": 0.08, "RPBE": 0.01}, "activation_over_the_host's_own_atom_eV": {"r²SCAN": -0.45, "PBEsol": -0.53, "RPBE": -0.54}, "barrier_of_the_host's_own_atom_eV": {"r²SCAN": 1.17, "PBEsol": 1.09, "RPBE": 1.15}, "vacancy's_formation_energy_with_no_guest_eV": {"PBEsol": 1.79, "RPBE": 1.34}, "log10_of_the_hop's_rate_per_s": {"100 °C": {"r²SCAN": 2.8, "PBEsol": 4.3, "RPBE": 4.4, "spread": 1.6}, "400 °C": {"r²SCAN": 7.6, "PBEsol": 8.4, "RPBE": 8.4, "spread": 0.8}}, "in_r²SCAN": {"with_no_vacancy": {"distance_from_the_site_Å": 0.1, "neighbours": {"N": {"count": 4, "shortest_Å": 2.01, "mean_Å": 2.12}, "Ta": {"count": 11, "shortest_Å": 2.69, "mean_Å": 3.1}}, "charge_e": 1.69, "volume_Å³": 4.7, "moment_μB": 0.0}, "at_the_start": {"neighbours": {"N": {"count": 4, "shortest_Å": 1.97, "mean_Å": 2.09}, "Ta": {"count": 10, "shortest_Å": 2.69, "mean_Å": 3.11}}, "charge_e": 1.69, "volume_Å³": 4.8, "moment_μB": 0.0, "atoms_near": "N 1.96 0.11 -0.24; N -1.37 1.46 -0.19; N -1.47 -1.41 -0.72; N -0.62 -0.14 2.12; Ta -1.42 -1.89 1.29; Ta -0.50 1.84 -2.18; Ta 2.36 -1.80 -0.60; Ta 2.16 1.92 -1.07; Ta -2.28 1.22 1.79; Ta -0.26 3.14 0.33; Ta -0.10 -2.93 -1.30; Ta 2.77 0.50 1.56; Ta -1.86 -0.59 -2.57; Ta 0.25 1.70 3.00"}, "at_the_top": {"neighbours": {"N": {"count": 3, "shortest_Å": 2.02, "mean_Å": 2.16}, "Ta": {"count": 6, "shortest_Å": 2.59, "mean_Å": 2.81}}, "charge_e": 1.63, "volume_Å³": 5.2, "moment_μB": 0.0}, "moving_most_across_the_top": "the guest", "at_the_end": {"neighbours": {"N": {"count": 3, "shortest_Å": 2.05, "mean_Å": 2.16}, "Ta": {"count": 9, "shortest_Å": 2.72, "mean_Å": 2.99}}, "charge_e": 1.62, "volume_Å³": 5.2, "moment_μB": 0.0}, "jump_Å": 2.81, "neighbours_left_behind": 8, "other_atoms_that_moved_over_1_Å": [], "band": [[0.0, 0.0], [0.0, 0.07], [0.2, 0.33], [0.6, 0.69], [1.1], [1.6, 0.64], [2.0, 0.24], [2.5, -0.18], [2.8, -0.28]], "moved_with_spin": false, "rise_in_the_cell's_pressure_from_start_to_top_GPa": -0.34, "estimated_change_at_a_relaxed_volume_eV": {"barrier": -0.01}}}, {"hop": 3, "cell": 2, "between_sites_of": "Ta", "no_barrier": "From both sites the guest relaxed to within 1 Å of one place, so it makes no hop between them.", "substitution_energy_eV": {"r²SCAN": 0.67, "PBEsol": 0.69, "RPBE": 0.67}, "binding_to_the_vacancy_eV": {"r²SCAN": 0.94, "PBEsol": 0.99, "RPBE": 0.95}, "barrier_of_the_host's_own_atom_eV": {"r²SCAN": 0.72, "PBEsol": 0.58, "RPBE": 0.71}, "vacancy's_formation_energy_with_no_guest_eV": {"r²SCAN": 1.71, "PBEsol": 1.98, "RPBE": 1.4}, "in_r²SCAN": {"with_no_vacancy": {"distance_from_the_site_Å": 0.1, "neighbours": {"N": {"count": 1, "shortest_Å": 2.14, "mean_Å": 2.14}, "Ta": {"count": 9, "shortest_Å": 2.76, "mean_Å": 2.94}}, "charge_e": 1.55, "volume_Å³": 5.3, "moment_μB": 0.0}, "at_the_start": {"neighbours": {"N": {"count": 2, "shortest_Å": 2.24, "mean_Å": 2.35}, "Ta": {"count": 9, "shortest_Å": 2.93, "mean_Å": 3.19}}, "charge_e": 1.56, "volume_Å³": 7.0, "moment_μB": 0.0, "atoms_near": "N 1.14 -1.37 -1.35; N -0.90 2.09 0.92; Ta -0.61 2.47 -1.46; Ta -0.64 -1.41 2.62; Ta 2.58 0.12 -1.65; Ta -2.47 -1.82 0.21; Ta 0.91 -2.96 -0.01; N -1.98 -1.80 -1.78; Ta -3.01 0.97 0.82; Ta -2.68 0.16 -2.07; Ta -0.06 -1.12 -3.21; N -2.61 1.97 -1.01; N 0.09 0.37 3.43; Ta 0.84 2.93 1.65"}}}, {"hop": 4, "cell": 3, "between_sites_of": "Ta", "barrier_eV": {"r²SCAN": 0.24, "PBEsol": 0.2, "RPBE": 0.08}, "end_over_start_eV": {"r²SCAN": -0.6, "PBEsol": -0.47, "RPBE": -0.73}, "substitution_energy_eV": {"r²SCAN": 0.38, "PBEsol": 0.59, "RPBE": 0.4}, "binding_to_the_vacancy_eV": {"r²SCAN": 0.34, "PBEsol": 0.24, "RPBE": 0.34}, "activation_over_the_host's_own_atom_eV": {"r²SCAN": -0.6, "PBEsol": -0.65, "RPBE": -0.73}, "barrier_of_the_host's_own_atom_eV": {"r²SCAN": 0.5, "PBEsol": 0.61, "RPBE": 0.48}, "vacancy's_formation_energy_with_no_guest_eV": {"PBEsol": 2.78, "RPBE": 2.59}, "log10_of_the_hop's_rate_per_s": {"100 °C": {"r²SCAN": 9.7, "PBEsol": 10.2, "RPBE": 11.8, "spread": 2.1}, "400 °C": {"r²SCAN": 11.4, "PBEsol": 11.7, "RPBE": 12.5, "spread": 1.1}}, "in_r²SCAN": {"with_no_vacancy": {"distance_from_the_site_Å": 0.1, "neighbours": {"N": {"count": 5, "shortest_Å": 2.14, "mean_Å": 2.17}, "Ta": {"count": 9, "shortest_Å": 2.74, "mean_Å": 3.07}}, "charge_e": 1.7, "volume_Å³": 4.7, "moment_μB": 0.0}, "at_the_start": {"neighbours": {"N": {"count": 5, "shortest_Å": 2.11, "mean_Å": 2.19}, "Ta": {"count": 8, "shortest_Å": 2.8, "mean_Å": 3.14}}, "charge_e": 1.71, "volume_Å³": 5.1, "moment_μB": 0.0, "atoms_near": "N -0.77 -1.89 0.51; N -1.72 1.20 0.41; N 2.06 -0.32 -0.55; N 0.99 2.00 0.17; N -0.69 -0.66 -2.08; Ta 2.46 0.84 1.06; Ta -2.73 -0.77 0.97; Ta 1.55 -1.27 -2.24; Ta -2.24 1.16 -1.71; Ta -0.77 -2.68 -1.39; Ta -0.64 3.08 -0.37; Ta 0.95 -3.18 1.11; Ta -1.49 2.06 2.44"}, "at_the_top": {"neighbours": {"N": {"count": 2, "shortest_Å": 2.03, "mean_Å": 2.15}, "Ta": {"count": 6, "shortest_Å": 2.72, "mean_Å": 3.08}}, "charge_e": 1.64, "volume_Å³": 6.0, "moment_μB": 0.0, "atoms_near": "N -0.82 -1.77 -0.58; N -1.70 1.35 -0.64; N 1.02 2.20 -0.91; N 2.09 -0.11 -1.68; Ta 2.51 1.04 -0.09; Ta -2.82 -0.59 -0.14; Ta -1.52 2.29 1.35; Ta 0.93 -3.11 0.03; Ta 1.21 1.30 2.74; Ta 2.30 -1.23 2.02; N -0.76 -0.57 -3.29; Ta -0.64 3.20 -1.46"}, "moving_most_across_the_top": "the guest", "at_the_end": {"neighbours": {"N": {"count": 1, "shortest_Å": 2.13, "mean_Å": 2.13}, "Ta": {"count": 10, "shortest_Å": 2.83, "mean_Å": 3.03}}, "charge_e": 1.55, "volume_Å³": 5.8, "moment_μB": 0.0}, "jump_Å": 2.46, "neighbours_left_behind": 8, "other_atoms_that_moved_over_1_Å": [], "band": [[0.0, 0.0], [0.6, 0.15], [1.1, 0.26], [1.4, 0.21], [1.8, -0.05], [2.2, -0.36], [2.5, -0.5]], "moved_with_spin": false, "rise_in_the_cell's_pressure_from_start_to_top_GPa": 0.24, "estimated_change_at_a_relaxed_volume_eV": {"barrier": 0.0}}}], "run_times": ["r²SCAN relaxations and elastic bands in our DFT code, for a hop into a vacancy, 7 runs (107 atoms): 20 to 65 s each on one H200.", "searches for lower electronic states, and single points in r²SCAN, PBEsol and RPBE, in our DFT code, 12 runs (107 to 108 atoms): 43 to 171 s each on one H200.", "a search for paths on the learned potential PET-MAD-S 1.6, 4 runs (107 atoms): 102 to 663 s each on 4 vCPUs (AMD EPYC).", "r²SCAN relaxations in our DFT code, of a guest on the host's site, 4 runs (108 atoms): 276 to 462 s each on 8 vCPUs (AMD EPYC).", "searches for lower electronic states, and single points in r²SCAN, PBEsol and RPBE, in our DFT code, 2 runs (108 atoms): 1,855 to 1,928 s each on 16 vCPUs (AMD EPYC).", "r²SCAN relaxations and elastic bands in our DFT code, for a hop into a vacancy (107 atoms): 439 s on 16 vCPUs (AMD EPYC).", "r²SCAN relaxation of an element's crystal in our DFT code, 2 runs (1 to 2 atoms): 7 to 11 s each on 8 vCPUs (AMD EPYC).", "PBEsol relaxation of an element's crystal in our DFT code, 2 runs (1 to 2 atoms): 6 to 8 s each on 8 vCPUs (AMD EPYC).", "RPBE relaxation of an element's crystal in our DFT code, 2 runs (1 to 2 atoms): 7 to 9 s each on 8 vCPUs (AMD EPYC).", "searches for lower electronic states, and single points in r²SCAN, PBEsol and RPBE, in our DFT code (108 atoms): 56 s on one H100."]}